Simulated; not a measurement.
{"formula": "Rb8AuI4Cl3", "space_group": "R-3m", "property": "electric field gradients and quadrupole couplings", "method": {"name": "r²SCAN+rVV10", "program": "dft", "known_error": "These runs use's own PAW data, which differ from the ground state's."}, "notes": ["The gradients are for atoms at rest. Vzz is the tensor's principal value of largest size. A coupling is the size of eQVzz/h, for the isotope's tabulated quadrupole moment Q (Stone, IAEA, INDC(NDS)-0833, 2021). A site's number counts its element's sites in the structure's order.", "Spin–orbit coupling is left out, which can move the gradients at and beside Au and I. In our tests it moved some heavy elements' by next to nothing, and Bi's in Bi₂Se₃ by over half.", "The remaining notes are on the crystal's structure and ground state.", "In our tests on compounds of Rh, Ir, Pd, Pt or Au with oxygen or a halogen, the gap in r²SCAN+rVV10 was typically 30 to 50% narrower than HSE06's, which may itself be too wide.", "With spin–orbit coupling a gap in r²SCAN+rVV10 is usually too narrow, so it needn't be nearer the real one than the gap without."], "caution": "Some of these results are doubtful; see the notes after them.", "structure": {"cell": {"a": 9.836, "c": 24.111}, "sites": [["Rb", "6c", 0, 0, 0.2598], ["Rb", "18h", 0.1634, 0.8366, 0.592], ["Au", "3a", 0, 0, 0], ["I", "3b", 0, 0, 0.5], ["I", "9d", 0.5, 0, 0.5], ["Cl", "9e", 0.5, 0, 0]], "relaxed_in": "r²SCAN+rVV10", "starting_structure": "a calculated one from the Alexandria database"}, "values": {"sites": {"Rb1": {"Vzz_1e21_V_per_m2": 0.4, "asymmetry": 0.0, "isotope": "87Rb", "quadrupole_coupling_size_MHz": 1.29, "highest_NQR_line_MHz": 0.647}, "Rb2": {"Vzz_1e21_V_per_m2": 0.48, "asymmetry": 0.87, "isotope": "87Rb", "quadrupole_coupling_size_MHz": 1.54, "highest_NQR_line_MHz": 0.863}, "Au": {"Vzz_1e21_V_per_m2": -2.98, "asymmetry": 0.0, "Vzz_axis": "along c", "isotope": "197Au", "quadrupole_coupling_size_MHz": 39.4, "highest_NQR_line_MHz": 19.7}, "I1": {"Vzz_1e21_V_per_m2": 4.23, "asymmetry": 0.0, "isotope": "127I", "quadrupole_coupling_size_MHz": 70.3, "highest_NQR_line_MHz": 21.1}, "I2": {"Vzz_1e21_V_per_m2": 3.9, "asymmetry": 0.27, "isotope": "127I", "quadrupole_coupling_size_MHz": 64.8, "highest_NQR_line_MHz": 19.2}, "Cl": {"Vzz_1e21_V_per_m2": -0.81, "asymmetry": 0.41, "isotope": "35Cl", "quadrupole_coupling_size_MHz": 1.6, "highest_NQR_line_MHz": 0.819}}}, "ground_state": {"method": "r²SCAN+rVV10", "program": "dft", "energy_above_hull_meV_per_atom": 30, "magnetic_order": "none"}, "notes_on_the_results": {"notes": ["By Löwdin's projections in the DFT code, Au's d orbitals hold 9.96 electrons, and dxy + dx²−y² − (dxz + dyz)/2 − dz² is 0.00, with z along the axis of Vzz. These counts move charge from anions to cations, so they compare only between sites with like neighbours, and to about 0.03 electron. A positive imbalance makes Vzz more positive, but uneven p orbitals, which aren't counted, often outweigh it.", "The gradient at Au is less sure than the known error says. Those of linear gold(I) were 11 to 38% too small, and those of square-planar gold(III) up to 1.9 mm/s off, most of all where the measured one is near zero.", "Where the asymmetry is near 1, Vzz's sign and axis say little."]}, "run_times": {"this_property": ["r²SCAN+rVV10 single point with electric field gradients (16 atoms, 4×4×4 k-mesh): 75 s on 4 vCPUs (Intel Xeon).", "r²SCAN+rVV10 single point (16 atoms, 4×4×4 k-mesh): 79 s on 4 vCPUs (Intel Xeon).", "Together these used 10 vCPU-minutes."]}}